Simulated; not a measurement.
{"formula": "Zr3Ge0.25As0.75", "space_group": "P4_2/n", "property": "random alloy", "of": {"alloy": "Zr3Ge1-xAsx", "x": 0.75}, "method": {"name": "r²SCAN on a special quasirandom cell of 64 atoms, at 0 K and without the entropy of mixing", "program": "The DFT code, and icet 4.0 for the arrangement", "known_error": "We have no test on such alloys, and in our tests on eight alloys of two metals, the mixing energy missed the measured or fitted one by 17 meV per atom on average, and by 48 in Cu–Au."}, "notes": ["Neither end member was found to have moments, and the cell was calculated without spin.", "The cell holds only 4 Ge atoms, so it is a rough stand-in for a random alloy.", "The distances are means over each shared site's 9 nearest atoms."], "structure": {"origin_choice": 2, "cell": {"a": 11.04, "c": 5.474}, "sites": [["Zr", "8g", 0.0345, 0.5689, 0.2403], ["Zr", "8g", 0.1106, 0.2235, 0.0327], ["Zr", "8g", 0.1441, 0.6674, 0.7137], [{"Ge": 0.25, "As": 0.75}, "8g", 0.0445, 0.2092, 0.5385]], "relaxed_in": "r²SCAN", "starting_structure": "one between the relaxed Zr3Ge and Zr3As, both begun in the structure of Zr3Ge, which is a calculated one from the Materials Project"}, "values": {"mixing_energy_meV_per_atom": -2.3, "interaction_parameter_eV_per_shared_site": -0.049, "formation_energy_eV_per_atom": -0.777, "density_g_per_cm3": 6.93, "volume_Å3_per_atom": 20.85, "volume_above_vegards_law_percent": 0.0, "mean_nearest_neighbour_distances_Å": {"Zr–Ge": 2.84, "Zr–As": 2.83}}, "ground_state": {"method": "r²SCAN", "program": "dft", "energy_above_hull_meV_per_atom": 0}, "notes_on_the_results": {"notes": ["The mixing energy takes the end members on the cell's own k-points, and would be −2.3 meV per atom with them on their usual meshes. In our tests on small cells of metals, the k-points left errors of up to 4 meV per atom in the mixing energy.", "The structure is the supercell's average, in Zr3Ge's symmetry, and the atoms lie up to 0.01 Å from its sites. A learned potential took the relaxation's first steps, and DFT finished it.", "The formation energy is relative to ω-Zr (lower in r²SCAN than its usual form), black As (not its usual form) and diamond Ge."]}, "run_times": {"this_property": ["The learned potential PET-MAD, first guess at the structure, which DFT may not use, 2 runs (32 atoms): 13 to 17 s each on 4 vCPUs.", "r²SCAN single point, 13 runs (32 atoms): from 66 s to 11 min (both of those: 72 k-points, spin-polarised, light settings) on 4 vCPUs, summing to 49 min.", "r²SCAN single point, 9 runs: from 12 s (32 atoms, 64 k-points, light settings) to 90 s (32 atoms, 72 k-points, spin-polarised, light settings) on 16 vCPUs, summing to 6.8 min.", "r²SCAN single point, 5 runs (32 atoms, 72 k-points, spin-polarised, light settings): 3 to 7 s each on one H100 GPU, summing to 23 s.", "r²SCAN relaxation (32 atoms, 72 k-points, 6 steps): 34 s on 16 vCPUs (AMD EPYC).", "r²SCAN single point with band energies (32 atoms, 72 k-points, bands at 71 k-points): 58 s on 16 vCPUs (Intel Xeon).", "r²SCAN single point (32 atoms, 12 k-points, spin-polarised): 1.9 min on 4 vCPUs (Intel Xeon).", "r²SCAN single point, 19 runs: from 13 s (32 atoms, 72 k-points, light settings) to 4.2 min (64 atoms, 72 k-points) on 16 vCPUs (Intel Xeon), summing to 21 min.", "r²SCAN relaxation, 2 runs: 48 s (32 atoms, 72 k-points, 6 steps) and 4.0 min (64 atoms, 36 k-points, 4 steps) on 16 vCPUs (Intel Xeon).", "r²SCAN single point with band energies (32 atoms, 72 k-points, bands at 71 k-points): 40 s on 16 vCPUs (Intel Xeon).", "The learned potential PET-MAD, relaxations of the shaken end members, with the choice of their supercell (64 atoms): 44 s on 4 vCPUs (AMD EPYC).", "icet and the learned potential PET-MAD, search for a special quasirandom structure, and its relaxation to start DFT from (64 atoms): 40 s on 4 vCPUs (AMD EPYC).", "Together these used 13 vCPU-hours and 23 s of an H100.", "Its runs, timed or not, include those on its pure end members."]}}